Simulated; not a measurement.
{"formula": "CsSb2S4", "space_group": "P-1", "property": "refractive index and optical absorption", "method": {"name": "r²SCAN+rVV10 by independent particles, moved to HSE06's gap, without excitons, local fields, phonons or spin–orbit coupling", "program": "dft", "known_error": "In our tests on 54 crystals with direct gaps over 1.2 eV, it missed the refractive index measured below the gap by 3% on average, while Abbe numbers were about a quarter too high, and absorption near the edge was often only half the measured."}, "notes": ["If p, d or f levels of Sb form a band edge, spin–orbit coupling mixes them, which can brighten a weak or forbidden transition, though not one that parity forbids, and can shrink the spread between polarisations.", "The onsets share the error of HSE06's gap. In our tests on 150 semiconductors to which it gave 1 to 4 eV, HSE06 missed the measured gap by 0.3 eV on average, and was up to about 1 eV too narrow in ionic ones.", "Coordinates of k are in the reciprocal axes of the conventional cell.", "The remaining notes are on the crystal's structure and ground state.", "The gap in r²SCAN+rVV10 is typically 20 to 30% too narrow, by our tests."], "values": {"refractive_index_at_long_wavelengths": 2.69, "electronic_permittivity": 7.26, "refractive_index_at_589_nm": 3.03, "refractive_index_at_589_nm_by_polarisation": {"at 19° from a": 2.7, "at 18° from b": 3.14, "at 29° from c": 3.23}, "birefringence_at_long_wavelengths": 0.368, "birefringence_at_589_nm": 0.532, "abbe_number": null, "onset_of_direct_absorption_at_1_per_μm_eV": 2.43, "onset_above_band_gap_eV": 0.51, "onset_of_direct_absorption_at_10_per_μm_eV": 2.74, "direct_absorption_at_589_nm_per_μm": 0, "efficiency_of_an_ideal_solar_cell_0.5_μm_thick_by_direct_absorption_percent": 11.0}, "structure": {"cell": {"a": 6.383, "b": 6.738, "c": 9.598, "alpha": 80.46, "beta": 88.55, "gamma": 75.43}, "sites": [["Cs", "2i", 0.177, 0.1653, 0.0667], ["Sb", "2i", 0.1612, 0.1842, 0.5468], ["Sb", "2i", 0.4195, 0.5952, 0.6763], ["S", "2i", 0.0863, 0.4779, 0.7154], ["S", "2i", 0.2068, 0.8445, 0.4072], ["S", "2i", 0.3142, 0.928, 0.7644], ["S", "2i", 0.4084, 0.577, 0.0759]], "relaxed_in": "r²SCAN+rVV10", "starting_structure": "a calculated one from the Materials Project"}, "measured": ["The measured optical gap is 2.05 eV, at an unstated temperature, taken here to be of the form with space group P-1 (quoted by He et al., arXiv:1904.12431, 2019).", "A measured optical gap includes the effect of vibrations, which usually narrow it, by as much as 1 eV in the widest gaps. The exciton's binding lowers it too, and only some calculations include that. It can lie above a calculated one where the gap is indirect or forbidden, or where it is read from a Tauc plot, which depends on the kind of transition that is assumed."], "ground_state": {"method": "r²SCAN+rVV10", "program": "dft", "energy_above_hull_meV_per_atom": 0, "magnetic_order": "none"}, "notes_on_the_results": {"notes": ["Every transition is moved up by 0.47 eV, which makes the least direct gap 2.31 eV, as in HSE06. The band gap in HSE06 is 1.92 eV, and without phonons nothing is absorbed between the two.", "The transition across r²SCAN+rVV10's least direct gap, at a point near k = (0.54, 0.32, 0.13), is weak: its Kane energy 2|p|²/m is 0.13 eV, as a mean over polarisations. The first transition at that point whose mean Kane energy is 1 eV or more lies 0.96 eV higher.", "Some polarisation reaches 1 per μm at 2.35 eV, and at 2.65 eV all of them do, a spread of 0.29 eV. The first polarisation lies at 39° from c and the last at 30° from a, 82° apart.", "Up to 9 eV, the mean ε₂, smoothed, has a peak of 11 at 4.7 eV.", "The mean index rises by 0.4437 from 656 to 486 nm, for an Abbe number of 4.6, which doesn't count, since the crystal absorbs at or near those wavelengths.", "Sunlight (AM1.5G) offers 16.5 mA/cm² above the band gap of 1.92 eV, of which a film 500 nm thick on a mirror, with no reflection at its front, absorbs 7.5 by direct transitions. With only the radiative loss of a perfect absorber with that gap, a film's efficiency would be 11.0%. With so indirect a gap a real film also absorbs with a phonon's help, as silicon does, and could be far more efficient."]}, "run_times": {"this_property": ["HSE06 single point with band energies (14 atoms, 40 k-points, bands at 6 k-points): 20 s on 32 vCPUs (AMD EPYC).", "r²SCAN+rVV10 single point with independent-particle optics, 2 runs (14 atoms, 60 k-points): 86 s (1 k-point for the optics, 26 empty bands) and 21 min (71 empty bands) on 4 vCPUs.", "Together these used 99 vCPU-minutes."]}}